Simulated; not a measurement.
{"formula": "TiV5Mo2", "space_group": "I4/mmm", "property": "electric field gradients and quadrupole couplings", "method": {"name": "r²SCAN", "program": "dft", "known_error": "In our tests on 74 crystals, none a known magnet or with a U, 83 quadrupole couplings lay typically 10% from the measured ones, but small ones can be far off, and in four salts with nearly degenerate d orbitals Fe's Mössbauer splittings were mostly 1.6 to 3 times too large."}, "notes": ["The gradients are those of the magnetic state, whose order, uneven filling of the orbitals or slight distortion can give a site a gradient or an asymmetry that the structure's symmetry forbids. An NQR line leaves out the hyperfine field of that order, which would split it.", "The remaining notes are on the crystal's structure and ground state.", "r²SCAN can give a metal moments that are too large, or that the real one lacks, and can choose the wrong order."], "caution": "Some of these results are doubtful; see the notes after them.", "structure": {"cell": {"a": 6.106, "c": 6.126}, "sites": [["Ti", "2a", 0, 0, 0], ["V", "2b", 0, 0, 0.5], ["V", "8f", 0.25, 0.25, 0.25], ["Mo", "4c", 0, 0.5, 0]], "relaxed_in": "r²SCAN", "starting_structure": "a calculated one from the Alexandria database"}, "values": {"sites": null}, "ground_state": {"method": "r²SCAN", "program": "dft", "energy_above_hull_meV_per_atom": 45, "magnetic_order": "ferromagnetic"}, "notes_on_the_results": {"notes": ["The gradients are for atoms at rest. Vzz is the tensor's principal value of largest size, in 10²¹ V/m², and η its asymmetry. C_Q is the size of eQVzz/h, for ⁵¹V, which has spin 7/2 and Q = −52 mb (Stone, IAEA, INDC(NDS)-0833, 2021). A site's number counts its element's sites in the structure's order. None is given as a value, since a gradient at V didn't settle.", "The gradient at V1 didn't settle, since its Vzz of about +0.08 changes by 0.04 on a coarser mesh of k-points.", "At V2, Vzz = +2.31 towards a neighbouring Ti and η = 0.41, so ⁵¹V has C_Q = 2.91 MHz and its highest NQR line at 0.612 MHz.", "By Löwdin's projections, V2's d orbitals hold 3.97 electrons, and dxy + dx²−y² − (dxz + dyz)/2 − dz² is +0.01, with z along the axis of Vzz. These counts move charge from anions to cations, so they compare only between sites with like neighbours, and to about 0.03 electron. A positive imbalance makes Vzz more positive, but uneven p orbitals, which aren't counted, often outweigh it.", "Vzz at other sites: Ti +0.11, Mo −0.36. Vzz at Ti and Mo is unsure, since it changes much with the k-points.", "At another element's site that isn't called unsure, a coarser mesh of k-points may change the gradient by up to a quarter, or by 0.04 × 10²¹ V/m² where it is small."]}, "run_times": {"this_property": ["r²SCAN single point with electric field gradients, 2 runs (8 atoms, spin-polarised): 36 s (12×12×12 k-mesh) and 67 s (16×16×16 k-mesh) on 16 vCPUs (AMD EPYC).", "r²SCAN single point (8 atoms, 768 k-points, spin-polarised): 69 s on 4 vCPUs (AMD EPYC).", "Together these used 32 vCPU-minutes."]}}